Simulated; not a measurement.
{"formula": "MgTi2O2(PO4)2", "space_group": "P2_1/c", "property": "surface energy and band edges", "of": {"face": "(1 0 0)", "termination": "half a plane of Mg, with O at 0.38 Å beneath it as cut"}, "method": {"name": "r²SCAN on a slab, with HSE06 for the band edges that are marked so", "program": "dft", "known_error": "In our tests on ten faces, ionisation energies were on average 0.4 eV off in HSE06 and 0.8 in r²SCAN, and up to 1.1 and 1.7 too low (MgO), and seven faces' affinities 0.3 and 0.4 eV off on average, and up to 0.9 and 1.2; the surface energy is untested."}, "notes": ["The band edges are the crystal's own, and leave out the face's states in the gap.", "The cut leaves half of one plane on each side, and a face that ends in a whole plane can have very different values.", "The cut breaks 11.1 Mg–O (2.05 to 2.07 Å) and 7.4 Ti–O (2.12 Å) bonds per nm², for the two new faces together.", "The slab is bare and stoichiometric. A learned potential (PET-OMat) chose its cut and starting positions, from which r²SCAN relaxed it, with its middle held. A reconstruction may have been missed.", "The remaining notes are on the crystal's structure and ground state.", "In a wide-gap oxide of Ti, V, Nb, Ta, Mo or W, the gap in r²SCAN is typically 0 to 15% below the measured edge of absorption, by our tests."], "caution": "Some of these results are doubtful; see the notes after them.", "values": {"surface_energy_J_per_m2": 1.09, "ionisation_energy_eV": 8.61, "electron_affinity_eV": 4.92, "ionisation_energy_hse06_eV": 9.49, "electron_affinity_hse06_eV": 4.42, "gap_at_face_eV": 2.63, "filled_surface_states_above_valence_top_eV": 0.9, "empty_surface_states_below_conduction_bottom_eV": 0.16, "tensile_surface_stress_averaged_over_directions_N_per_m": 0.8, "outer_atoms_move_out_from_slab_middle_A": {"Mg": -1.11}}, "structure": {"cell": {"a": 7.36, "b": 7.404, "c": 7.323, "beta": 119.47}, "sites": [["Mg", "2a", 0, 0, 0], ["Ti", "4e", 0.2665, 0.2225, 0.793], ["P", "4e", 0.2444, 0.6216, 0.9947], ["O", "4e", 0.0593, 0.7481, 0.4134], ["O", "4e", 0.2139, 0.0034, 0.3136], ["O", "4e", 0.2313, 0.1607, 1.0015], ["O", "4e", 0.2592, 0.5083, 0.1768], ["O", "4e", 0.443, 0.7336, 0.0716]], "relaxed_in": "r²SCAN", "starting_structure": "a calculated one from the Materials Project", "slab": {"atoms": 90, "thickness_A": 19.2, "surface_cell": {"a": 7.32, "b": 7.4, "gamma": 90.0}}}, "ground_state": {"method": "r²SCAN", "program": "dft", "energy_above_hull_meV_per_atom": 0, "magnetic_order": "none"}, "notes_on_the_results": {"notes": ["Relaxing moves Mg atoms by up to 1.3 Å, so the values are of a face that has rearranged, and may no longer end as it was cut."]}, "run_times": {"this_property": ["The learned potential PET-OMat, first guess at the structure, which DFT may not use (30 atoms): 10 s on 4 vCPUs (AMD EPYC).", "The learned potential PET-OMat, screening and relaxations of candidate slabs, 3 runs (at most 128 atoms): from 4.2 min (1 face) to 22 min (14 faces) on 16 vCPUs (AMD EPYC), summing to 36 min.", "r²SCAN relaxation in a fixed cell, 6 runs (9 k-points, cell with vacuum): from 34 s (60 atoms, 7 steps) to 89 s (90 atoms, 10 steps) on 16 vCPUs (AMD EPYC), summing to 4.8 min.", "r²SCAN single point, 6 runs (9 k-points, cell with vacuum): from 14 s (60 atoms) to 35 s (90 atoms) on 16 vCPUs (AMD EPYC), summing to 2.5 min.", "r²SCAN single point, 6 runs: from 17 s (30 atoms, 36 k-points) to 44 s (60 atoms, 4 k-points, cell with vacuum) on 4 vCPUs (AMD EPYC), summing to 2.9 min.", "r²SCAN single point with band energies, 3 runs (90 atoms, 9 k-points, bands at 16 k-points, cell with vacuum): 61 to 65 s each on 16 vCPUs (AMD EPYC), summing to 3.2 min.", "r²SCAN single point with band energies, 2 runs (30 atoms, bands at 1 k-point): 13 s (20 k-points) and 13 s (3×3×3 k-mesh) on 4 vCPUs (AMD EPYC).", "HSE06 single point with band energies (30 atoms, 20 k-points, bands at 3 k-points): 28 s on 16 vCPUs (AMD EPYC).", "HSE06 single point, 3 runs (60 atoms, 4 k-points, cell with vacuum): 53 to 59 s each on 16 vCPUs (AMD EPYC), summing to 2.8 min.", "Together these used 13 vCPU-hours.", "These runs were for 3 cuts of its faces together."]}}